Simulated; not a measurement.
{"formula": "BaZn2F7", "space_group": "Cmmm", "property": "magnetic ground state among collinear orders", "method": {"name": "r²SCAN", "program": "dft", "known_error": "On oxides and halides that come out as metals without a U in our tests, it told rightly whether a magnet has a net moment or is an antiferromagnet in 25 of 44, and gave moments to 32 of 38 that have no magnetic order. Its competing phases and elements may have used any of our builds. Put on one zero, their energies agreed within 0.13 meV per atom in nine of ten, but about one magnetic run in fifty ended in another state."}, "notes": ["The moments are spins alone, and a site's is that within a sphere whose radius is about 0.4 of its atom's shortest bond.", "A label such as F1 counts that element's sites, in the structure's order.", "r²SCAN can give a metal moments that are too large, or that the real one lacks, and can choose the wrong order."], "caution": "Some of these results are doubtful; see the notes after them.", "values": {"magnetic_order": "ferromagnetic", "kind_of_order_is_decided_in_this_method": true, "net_moment_μB_per_formula_unit": 1.0, "magnetisation_T": 0.089, "site_moments_μB": {"Zn": 0.14, "F1": 0.19, "F2": 0.08, "F3": 0.1}, "spin_polarisation_at_fermi_level_percent": -100, "whole_band_gap_of_the_insulating_spin_eV": 6.23, "list_of_orders": [{"order": "parallel spins", "energy_meV_per_magnetic_atom": 0}, {"order": "spins opposed in none of the F1–F1 pairs at 3.90 Å and half at 6.14 Å", "energy_meV_per_magnetic_atom": 6.5}, {"order": "spins opposed in all of the F1–F1 pairs at 3.90 Å and none at 6.14 Å", "energy_meV_per_magnetic_atom": 18.3}, {"order": "no moments", "energy_meV_per_magnetic_atom": 34}]}, "structure": {"cell": {"a": 6.426, "b": 10.471, "c": 3.901}, "sites": [["Ba", "2a", 0, 0, 0], ["Zn", "4j", 0, 0.3107, 0.5], ["F", "2c", 0.5, 0, 0.5], ["F", "4i", 0, 0.2959, 0], ["F", "8q", 0.1875, 0.1403, 0.5]], "relaxed_in": "r²SCAN", "starting_structure": "a calculated one from the Alexandria database"}, "ground_state": {"method": "r²SCAN", "program": "dft", "energy_above_hull_meV_per_atom": 80}, "notes_on_the_results": {"notes": ["By their coarse meshes of k-points, the list's energies can be several meV off.", "The polarisation is averaged over about 0.1 eV, and is negative since it favours the minority spin.", "The crystal lies 80 meV per atom above another structure of this formula, one built by analogy with a form of BaZnGaF₇, in space group P2_1/c.", "The pairs that F bridges at over 140° are Zn–F–Zn at 3.90 Å (171°) and 3.96 Å (180°).", "This is the lowest state found from eight collinear starts. The list's distances and energies, per Zn, are from rougher runs with fewer k-points, on the structure relaxed from parallel spins. With the full k-points, and relaxed only where that promised a gain, the best other state lies 6.5 meV per Zn higher.", "It is a half-metal, with its gap in the majority spin. The crystal's carriers and moments are those of holes in its anions' p bands. A functional without exact exchange spreads such holes too far, and so can a hybrid on the same symmetric structure. A real crystal would probably trap them, on single anions or in bonds between two, and not be a magnetic metal."]}}